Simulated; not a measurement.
{"formula": "Sc2SnO", "space_group": "Pnma", "property": "electric field gradients and quadrupole couplings", "method": {"name": "r²SCAN", "program": "dft", "known_error": "In our tests on 74 crystals, none a known magnet or with a U, 83 quadrupole couplings lay typically 10% from the measured ones, but small ones can be far off, and in four salts with nearly degenerate d orbitals Fe's Mössbauer splittings were mostly 1.6 to 3 times too large."}, "notes": ["The gradients are for atoms at rest. Vzz is the tensor's principal value of largest size. A coupling is the size of eQVzz/h, for the isotope's tabulated quadrupole moment Q (Stone, IAEA, INDC(NDS)-0833, 2021). A site's number counts its element's sites in the structure's order.", "Spin–orbit coupling is left out, which can move the gradients at and beside Sn. In our tests it moved some heavy elements' by next to nothing, and Bi's in Bi₂Se₃ by over half.", "The gradients are those of the magnetic state, whose order, uneven filling of the orbitals or slight distortion can give a site a gradient or an asymmetry that the structure's symmetry forbids. Where it makes a site's atoms differ, the largest is given. An NQR line leaves out the hyperfine field of that order, which would split it."], "caution": "Some of these results are doubtful; see the notes after them.", "values": {"sites": {"Sc1": {"Vzz_1e21_V_per_m2": -4.97, "asymmetry": 0.32, "Vzz_axis": "towards a neighbouring O", "isotope": "45Sc", "quadrupole_coupling_size_MHz": 26.4, "highest_NQR_line_MHz": 5.61}, "Sc2": {"Vzz_1e21_V_per_m2": 1.93, "asymmetry": 0.66, "Vzz_axis": "at 63° to its shortest bond (to O)", "isotope": "45Sc", "quadrupole_coupling_size_MHz": 10.3, "highest_NQR_line_MHz": 2.09}, "Sn": {"Vzz_1e21_V_per_m2": 21.5, "asymmetry": 0.87}, "O": {"Vzz_1e21_V_per_m2": -0.65, "asymmetry": 0.37, "isotope": "17O", "quadrupole_coupling_size_MHz": 0.402, "highest_NQR_line_MHz": 0.117}}}, "structure": {"cell": {"a": 9.743, "b": 3.442, "c": 9.284}, "sites": [["Sc", "4c", 0.0724, 0.25, 0.1949], ["Sc", "4c", 0.1241, 0.25, 0.5634], ["Sn", "4c", 0.1891, 0.25, 0.8794], ["O", "4c", 0.487, 0.25, 0.1086]], "relaxed_in": "r²SCAN", "starting_structure": "a calculated one from the Alexandria database"}, "ground_state": {"method": "r²SCAN", "program": "dft", "energy_above_hull_meV_per_atom": 95, "magnetic_order": "ferromagnetic"}, "notes_on_the_results": {"notes": ["At Sn and O, a coarser mesh of k-points may change the gradient by up to a quarter, or by 0.04 × 10²¹ V/m² where it is small.", "Where the asymmetry is near 1, Vzz's sign and axis say little.", "The remaining notes are on the crystal's structure and ground state.", "DFT often gives a metal weak moments that the real one lacks, so this one's may not be real."]}, "run_times": {"this_property": ["r²SCAN single point with electric field gradients, 2 runs (16 atoms, spin-polarised): 62 s (288 k-points) and 88 s (600 k-points) on 16 vCPUs (AMD EPYC)."]}}